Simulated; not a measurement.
{"formula": "Mn2TiSe4", "space_group": "Cm", "property": "relaxed structure and formation energy", "method": {"name": "r²SCAN", "program": "dft", "known_error": "On magnetic metals in our tests, it missed measured formation enthalpies by 0.08 eV per atom and volumes by 2% on average. Its competing phases and elements may have used one too. Put on one zero, their energies agreed within 0.13 meV per atom in nine of ten, but about one magnetic run in fifty ended in another state."}, "notes": ["A learned potential took the relaxation's first steps, and DFT finished it. No distortion of lower symmetry was looked for, except any that an order of spins or orbitals brings, so the crystal may be unstable against one.", "The hull is built from a list of measured and predicted phases of these elements, in the same method. Most of those were relaxed by a learned potential and then loosely by DFT, which in a few left the potential's cell as it was.", "In our tests the cohesive energies of 22 transition metals missed by 0.4 eV per atom on average, and a compound carries its elements' errors in proportion.", "A label such as Mn1 counts that element's sites, in the structure's order.", "r²SCAN can give a metal moments that are too large, or that the real one lacks, and can choose the wrong order."], "caution": "Some of these results are doubtful; see the notes after them.", "structure": {"cell": {"a": 13.765, "b": 3.683, "c": 6.559, "beta": 117.4}, "sites": [["Mn", "2a", 0, 0, 0], ["Mn", "2a", 0.2522, 0, 0.2799], ["Ti", "2a", 0.5146, 0, 0.5604], ["Se", "2a", 0.1387, 0, 0.8118], ["Se", "2a", 0.3826, 0, 0.7194], ["Se", "2a", 0.6239, 0, 0.3075], ["Se", "2a", 0.893, 0, 0.2558]], "relaxed_in": "r²SCAN", "before_relaxation": {"source": "a calculated one, made by putting other elements into a structure from the Materials Project or the Crystallography Open Database and relaxing it with the learned potential PET-OMat", "space_group": "Cm", "cell": {"a": 13.522, "b": 3.632, "c": 6.446, "beta": 117.39}, "sites": [["Mn", "2a", 0, 0, 0], ["Mn", "2a", 0.2551, 0, 0.2925], ["Ti", "2a", 0.5063, 0, 0.5751], ["Se", "2a", 0.1386, 0, 0.8323], ["Se", "2a", 0.3708, 0, 0.7405], ["Se", "2a", 0.6193, 0, 0.314], ["Se", "2a", 0.8891, 0, 0.2586]]}}, "values": {"formation_energy_eV_per_atom": -1.047, "energy_above_hull_meV_per_atom": 47, "cohesive_energy_eV_per_atom": 4.08, "band_gap_eV": 0.0, "states_at_fermi_level_per_eV_per_atom": 0.1, "unenhanced_sommerfeld_coefficient_mJ_per_K2_per_mol_of_atoms": 0.24, "density_g_per_cm3": 5.33, "volume_Å3_per_atom": 21.09, "magnetic_order": "ferrimagnetic", "kind_of_order_is_decided_in_this_method": true, "net_moment_μB_per_formula_unit": 0.01, "dimensions_of_bonding": 3, "is_polar": true, "nearest_neighbours_Å": {"Ti–Se": 2.48, "Mn–Se": 2.58}, "neighbours": {"Mn1": "6 Se at 2.58 to 2.71 Å [MnSe₆ octahedron, angles 83 to 96°]", "Mn2": "6 Se (1 at 2.60, 2 at 2.61 and 3 at 2.73 Å), 1 Mn at 3.09 Å and 1 Ti at 3.21 Å [MnSe₆ octahedron, angles 85 to 94°]", "Ti": "6 Se at 2.48 to 2.70 Å and 1 Mn at 3.21 Å [TiSe₆ octahedron, angles 83 to 98°]", "Se1": "2 Ti at 2.54 Å and 2 Mn at 2.71 and 2.73 Å", "Se2": "1 Ti at 2.48 Å and 3 Mn (2 at 2.58 and 1 at 2.60 Å)", "Se3": "4 Mn (2 at 2.61 and 2 at 2.68 Å) and 1 Ti at 2.70 Å", "Se4": "2 Ti at 2.67 Å and 3 Mn (1 at 2.69 and 2 at 2.73 Å)"}, "shortest_distances_of_other_pairs_Å": {"Ti–Ti": 3.68}, "lowest_mixture_of_other_formulas": [{"formula": "MnSe", "space_group": "F-43m", "share_of_atoms": 0.571, "formation_energy_eV_per_atom": -0.94, "structure_is_from": "the Materials Project"}, {"formula": "TiSe2", "space_group": "P-3m1", "share_of_atoms": 0.429, "formation_energy_eV_per_atom": -1.297, "structure_is_from": "the Materials Project"}], "energy_above_that_mixture_meV_per_atom": 47}, "notes_on_the_results": {"notes": ["The states at the Fermi level are averaged over about 0.1 eV. Its bands overlap so little that this average may be what gives it most of them, so they and the Sommerfeld coefficient are only rough.", "Through its 6 Se, Mn1 shares a face with 1 Mn, edges with 2 Mn and 4 Ti, and corners with 6 Mn (Mn–Se–Mn 130 to 133°). Through its 6 Se, Mn2 shares faces with 1 Mn and 1 Ti, edges with 2 Mn, and corners with 6 Mn (Mn–Se–Mn 130 to 133°) and 6 Ti. Through its 6 Se, Ti shares a face with 1 Mn, edges with 4 Mn and 2 Ti, and corners with 6 Mn.", "The formation energy is relative to antiferromagnetic δ-Mn (lower in r²SCAN than its usual form), ω-Ti (lower in r²SCAN than its usual form) and trigonal Se.", "The MnSe in the mixture lies 40 meV per atom below its usual form, which is in space group Fm-3m (COD 1541251).", "Another structure of this formula, one from Alexandria in space group C2/m, lies 17 meV per atom above the crystal.", "Its opposed Mn moments are equal, as in an antiferromagnet, and it counts as ferrimagnetic only because no symmetry relates their sites.", "It has no gap, as the valence and conduction bands overlap, by at least 0.17 eV.", "Its bands, in r²SCAN, touch or overlap only slightly, and that functional can close a real gap."]}, "run_times": {"relaxation_and_ground_state": ["The learned potential PET-OMat, first guess at the structure, which DFT may not use (7 atoms): 9 s on 4 vCPUs (AMD EPYC).", "r²SCAN single point (7 atoms, 64 k-points, spin-polarised): 24 s on 4 vCPUs (AMD EPYC).", "r²SCAN single point, 28 runs (spin-polarised): from 11 s (7 atoms, 288 k-points, light settings) to 67 s (14 atoms, 384 k-points) on 16 vCPUs (AMD EPYC), summing to 10 min.", "r²SCAN relaxation, 3 runs (spin-polarised): from 37 s (7 atoms, 288 k-points, 8 steps) to 56 s (14 atoms, 160 k-points, 6 steps) on 16 vCPUs (AMD EPYC), summing to 2.2 min.", "r²SCAN single point, 2 runs (spin-polarised, light settings): 42 s (7 atoms, 288 k-points) and 85 s (14 atoms, 144 k-points) on 16 vCPUs (AMD EPYC).", "r²SCAN single point with band energies, 2 runs (7 atoms, 768 k-points, spin-polarised): 32 s (bands at 20 k-points) and 53 s (bands at 433 k-points) on 16 vCPUs (AMD EPYC).", "Together these used 4.4 vCPU-hours."]}}